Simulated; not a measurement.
{"material": "amorphous SiO₂/largely crystalline HfO₂ with an oxide layer of 50% Ag and 50% Dy", "family": "dipole layers between amorphous silica and largely crystalline hafnia", "design": {"dopant": "Ag", "codopant": "Dy", "share": 50}, "added_cations_1e14_per_cm2": {"Ag": 3.63, "Dy": 3.63}, "method": "Learned potentials made this structure. NEP89 quenched the two films, and PET-MAD relaxed them, and then, with every mass set to 25 u, melted the middle of the stack at 5000 K, held it at 3200 K for 4.5 ps, cooled it to 1400 K in 9 ps and then to 100 K, and relaxed it. r²SCAN in our DFT code at 500 eV (PAW, Γ point, dipole correction) then relaxed it for up to 12 steps, towards 0.12 eV/Å. Atoms tagged 0 stayed where the potentials put them, and those tagged 2 moved as one body. The undoped stacks' and crystalline oxides' values were calculated beforehand in our DFT code, with the same PAW files. A threshold shift is the vacuum step of a blank, which is the same stack with a layer of HfO₂, less this stack's. The learned potential is poor for open 4f shells, so it melted Y in place of Dy, and only the DFT relaxation tells the two apart. There Dy is trivalent, with its 4f electrons held in the core, so their levels are left out of the gap.", "check_against_measurements": "This method missed its check: for six elements, differences between mean shifts were 0.32 V off, where 0.25 was allowed and predicting no change gives 0.44. That supports a large change's direction, and not its size. The other quantities are unchecked. No measured shift was compared for Ag. Measured with Dy alone, in other stacks: about −0.25 V from a 1 nm cap, of which an unknown share reached the interface (Van Elshocht et al., Journal of Vacuum Science and Technology B 27, 209, 2009).", "limits": "There is no silicon channel, gate metal or fixed charge, and the layer was put at the interface by hand. The potentials have no explicit long-range electrostatics. PET-MAD's energies favour large dipoles more than r²SCAN's do, so it probably exaggerates differences between layers. The slab's free faces can set its gap. The melt's height is fixed by an assumed volume for each oxide, which the added thickness mostly repeats.", "note": "This is one small glass. Its step scatters from glass to glass by 0.6 to 1.2 V, depending on the layer, so only the mean of many is a prediction. A state's shares are as our DFT code divides it among the atoms, and another division would give other shares.", "caution": "Some of these results are doubtful; see the notes after them.", "zero_of_the_shifts": "The blank only adds HfO₂ to HfO₂, which should shift nothing, yet its vacuum step lies 0.26 ± 0.05 V from that of the stack with no layer, for an unknown cause. So the zero of these shifts is unsure by about that much, and those from the blank were mostly more negative than the measured ones.", "threshold_shift_of_all_cells_V": {"mean": -0.834, "standard_error": 0.084, "cells": 120, "mean_from_the_stack_with_no_layer": -0.566}, "r2SCAN": {"vacuum_step_hafnia_less_silica_eV": -1.277, "slab_gap_eV": 2.472, "highest_filled_state_shares": {"O": 0.64, "Si": 0.03, "Hf": 0.0, "Ag": 0.33, "Dy": 0.0}, "lowest_empty_state_shares": {"O": 0.54, "Si": 0.36, "Hf": 0.01, "Ag": 0.09, "Dy": 0.0}, "threshold_shift_V": -0.667, "largest_force_left_eV_per_angstrom": 0.048, "dopants": {"Ag": {"effective_coordination_number": 2.77, "oxygen_bond_angstrom": 2.233, "share_of_its_oxygens_on_Si": 0.82, "share_of_its_oxygens_on_Hf": 0.18}, "Dy": {"effective_coordination_number": 5.28, "oxygen_bond_angstrom": 2.28, "share_of_its_oxygens_on_Si": 0.47, "share_of_its_oxygens_on_Hf": 0.65}}, "Si_O_Si_bridges": 39, "oxygens_on_one_Si": 17, "O_O_bonds": 0}, "structure_from_the_learned_potentials": {"cell_angstrom": [10.5, 10.5, 29.0], "elements": "O O O O O Si Si O Si Si Si Si O O O O O O Si O O O Si O Si Si O Si Si O O O O O O Si O O O O Si O O O O Si Si Si O O O Si Si Si O O O O O O O Si O O O Si O O Si Si O O Hf Hf O Hf Hf O Hf O O O O O Hf O O O O Hf O O Hf Hf Hf Hf Hf O Hf O O Hf Hf O O O O O O O O Hf O O Hf O Hf O O O O O Hf O O Hf O O O O O Hf O O O O Hf O Hf O O O Hf O O Ag Dy O Ag O O Ag O O Dy O O Dy Dy Ag", "tags": "1110001010101101001111000100110001011100111010110101001111011100011100002121211222111211111221211111222121112222222222212111111221222111211212221111111111111111", "positions_angstrom": [[9.224, 9.813, 10.51], [1.761, 6.984, 10.46], [1.118, 9.584, 14.614], [3.056, 2.138, 5.326], [9.836, 2.84, 7.619], [6.588, 8.017, 8.576], [9.116, 6.546, 13.283], [6.633, 6.939, 7.372], [1.258, 7.136, 8.96], [5.746, 5.693, 6.884], [5.214, 4.443, 12.602], [9.728, 3.36, 6.064], [0.115, 8.321, 8.745], [3.586, 0.14, 18.311], [7.892, 8.933, 8.421], [1.424, 3.005, 11.355], [4.562, 0.267, 6.493], [6.863, 2.815, 7.559], [6.455, 7.184, 11.675], [8.012, 10.249, 12.894], [9.904, 1.376, 12.019], [6.61, 7.357, 10.052], [1.737, 2.535, 6.16], [1.404, 1.349, 7.236], [3.181, 6.99, 6.739], [1.317, 6.848, 12.012], [0.522, 5.616, 8.568], [4.098, 9.515, 7.36], [2.071, 9.669, 13.302], [5.453, 5.777, 16.447], [2.936, 9.624, 8.512], [5.341, 8.984, 8.249], [10.031, 4.957, 6.19], [1.734, 0.302, 12.1], [1.696, 6.51, 6.338], [0.872, 1.469, 11.303], [5.172, 0.828, 11.745], [3.094, 6.768, 15.196], [3.284, 7.019, 8.374], [5.412, 4.876, 8.245], [6.103, 2.028, 11.22], [0.661, 1.343, 9.708], [5.826, 5.675, 11.763], [1.871, 3.975, 6.928], [3.857, 4.052, 11.745], [6.883, 3.196, 5.964], [2.341, 3.903, 12.326], [6.362, 9.632, 16.725], [3.531, 8.483, 6.237], [2.379, 2.996, 13.633], [0.426, 2.668, 5.204], [4.164, 5.615, 15.431], [5.512, 3.273, 8.359], [0.095, 1.511, 8.191], [10.227, 6.686, 12.074], [8.79, 5.073, 13.826], [1.888, 5.435, 12.583], [4.144, 1.577, 16.084], [6.562, 4.777, 5.835], [6.193, 3.156, 12.435], [7.583, 1.449, 10.88], [9.342, 9.452, 8.919], [9.449, 0.382, 8.094], [4.343, 6.039, 6.159], [8.344, 2.953, 5.356], [8.631, 0.411, 11.576], [5.561, 2.795, 9.886], [5.453, 8.268, 12.253], [0.892, 5.282, 7.03], [4.426, 1.811, 6.117], [4.299, 2.592, 7.54], [5.72, 2.302, 5.269], [7.263, 1.953, 23.366], [0.245, 1.5, 20.001], [2.01, 0.809, 23.785], [10.143, 2.164, 16.916], [3.762, 1.96, 23.366], [0.989, 2.695, 18.679], [10.399, 9.07, 18.779], [2.007, 6.063, 23.793], [0.26, 3.213, 21.787], [9.01, 8.503, 23.735], [9.376, 1.327, 15.334], [1.556, 1.122, 16.316], [4.707, 1.672, 18.059], [5.515, 0.809, 23.789], [3.952, 3.514, 18.433], [7.06, 9.537, 15.281], [6.089, 4.697, 19.865], [7.499, 0.458, 19.173], [10.038, 8.715, 16.869], [0.258, 5.738, 21.979], [3.758, 7.213, 23.363], [0.152, 6.111, 19.74], [9.011, 9.87, 22.257], [7.684, 3.516, 19.574], [7.196, 8.034, 19.732], [4.839, 9.162, 16.554], [2.989, 10.14, 16.213], [9.118, 4.752, 20.2], [9.008, 6.061, 23.796], [0.26, 1.956, 23.366], [5.512, 9.874, 22.26], [9.801, 0.619, 18.253], [5.51, 6.065, 23.793], [0.538, 5.773, 17.781], [6.045, 9.794, 20.043], [1.71, 4.824, 20.094], [7.263, 0.488, 21.968], [5.51, 3.251, 23.74], [9.011, 3.248, 23.749], [2.009, 9.877, 22.257], [2.007, 8.504, 23.729], [0.259, 8.464, 21.776], [7.261, 7.21, 23.365], [0.259, 0.491, 21.971], [9.01, 4.62, 22.274], [7.27, 3.211, 21.787], [5.506, 8.505, 23.735], [5.475, 7.239, 19.186], [3.761, 8.465, 21.777], [8.846, 9.687, 20.132], [2.534, 2.693, 15.512], [3.292, 4.425, 16.189], [8.507, 3.28, 17.695], [4.976, 5.439, 18.361], [1.32, 10.309, 19.88], [7.265, 8.46, 21.779], [3.759, 5.737, 21.98], [1.267, 7.75, 19.52], [3.764, 0.491, 21.973], [5.51, 4.625, 22.271], [2.012, 3.25, 23.741], [2.134, 8.703, 17.228], [8.762, 1.854, 20.141], [3.199, 6.187, 18.342], [0.258, 7.212, 23.363], [3.497, 10.038, 14.041], [2.027, 4.409, 18.112], [9.009, 0.804, 23.787], [9.074, 7.358, 19.291], [7.262, 5.737, 21.979], [2.007, 4.624, 22.27], [3.762, 3.213, 21.784], [0.926, 3.634, 16.315], [3.893, 10.404, 10.207], [1.01, 7.243, 16.016], [9.72, 7.451, 14.487], [8.371, 4.58, 15.93], [7.335, 9.024, 17.922], [4.816, 4.872, 14.092], [4.069, 5.816, 10.071], [6.448, 0.686, 17.319], [6.235, 2.019, 19.392], [5.74, 9.945, 13.426], [1.978, 8.166, 12.66], [7.808, 7.197, 12.547], [9.301, 9.667, 14.97], [3.367, 8.399, 19.053], [9.136, 2.914, 13.812]]}, "structure_after_r2SCAN": {"cell_angstrom": [10.5, 10.5, 29.0], "elements": "O O O O O Si Si O Si Si Si Si O O O O O O Si O O O Si O Si Si O Si Si O O O O O O Si O O O O Si O O O O Si Si Si O O O Si Si Si O O O O O O O Si O O O Si O O Si Si O O Hf Hf O Hf Hf O Hf O O O O O Hf O O O O Hf O O Hf Hf Hf Hf Hf O Hf O O Hf Hf O O O O O O O O Hf O O Hf O Hf O O O O O Hf O O Hf O O O O O Hf O O O O Hf O Hf O O O Hf O O Ag Dy O Ag O O Ag O O Dy O O Dy Dy Ag", "tags": "1110001010101101001111000100110001011100111010110101001111011100011100002121211222111211111221211111222121112222222222212111111221222111211212221111111111111111", "positions_angstrom": [[9.147, 9.922, 10.511], [1.722, 7.002, 10.473], [0.994, 9.877, 14.552], [3.056, 2.138, 5.326], [9.836, 2.84, 7.619], [6.588, 8.017, 8.576], [9.008, 6.802, 13.261], [6.633, 6.939, 7.372], [1.228, 7.146, 8.974], [5.746, 5.693, 6.884], [5.07, 4.584, 12.623], [9.728, 3.36, 6.064], [0.086, 8.337, 8.789], [3.289, 0.491, 18.204], [7.892, 8.933, 8.421], [1.27, 3.209, 11.303], [4.562, 0.267, 6.493], [6.863, 2.815, 7.559], [6.348, 7.302, 11.686], [7.906, 10.371, 12.862], [9.792, 1.526, 11.994], [6.55, 7.403, 10.064], [1.737, 2.535, 6.16], [1.404, 1.349, 7.236], [3.181, 6.99, 6.739], [1.209, 7.002, 12.011], [0.522, 5.616, 8.568], [4.098, 9.515, 7.36], [1.936, 9.875, 13.226], [5.11, 6.161, 16.375], [2.936, 9.624, 8.512], [5.341, 8.984, 8.249], [10.031, 4.957, 6.19], [1.633, 0.498, 12.04], [1.696, 6.51, 6.338], [0.758, 1.655, 11.287], [5.097, 0.904, 11.777], [2.888, 7.172, 14.989], [3.284, 7.019, 8.374], [5.412, 4.876, 8.245], [5.998, 2.124, 11.262], [0.625, 1.44, 9.705], [5.804, 5.763, 11.814], [1.871, 3.975, 6.928], [3.722, 4.222, 11.731], [6.883, 3.196, 5.964], [2.196, 4.075, 12.298], [6.152, 10.131, 16.617], [3.531, 8.483, 6.237], [2.208, 3.132, 13.58], [0.426, 2.668, 5.204], [3.87, 5.966, 15.306], [5.512, 3.273, 8.359], [0.095, 1.511, 8.191], [10.115, 6.865, 12.043], [8.627, 5.346, 13.803], [1.745, 5.593, 12.637], [3.806, 2.009, 16.012], [6.562, 4.777, 5.835], [6.013, 3.259, 12.482], [7.486, 1.586, 10.886], [9.319, 9.477, 8.944], [9.449, 0.382, 8.094], [4.343, 6.039, 6.159], [8.344, 2.953, 5.356], [8.536, 0.535, 11.556], [5.477, 2.863, 9.906], [5.3, 8.352, 12.246], [0.892, 5.282, 7.03], [4.426, 1.811, 6.117], [4.299, 2.592, 7.54], [5.72, 2.302, 5.269], [6.794, 2.443, 23.296], [-0.186, 1.935, 19.952], [1.541, 1.3, 23.716], [9.813, 2.504, 16.844], [3.294, 2.45, 23.296], [0.63, 3.076, 18.639], [9.935, 9.495, 18.767], [1.538, 6.553, 23.724], [-0.209, 3.703, 21.717], [8.541, 8.993, 23.665], [9.103, 1.632, 15.269], [1.237, 1.484, 16.256], [4.336, 2.08, 17.97], [5.046, 1.299, 23.719], [3.542, 3.922, 18.31], [6.992, 9.93, 15.268], [5.672, 5.178, 19.756], [7.09, 0.933, 19.134], [9.858, 9.12, 16.837], [-0.211, 6.228, 21.909], [3.289, 7.703, 23.294], [-0.298, 6.538, 19.647], [8.542, 10.361, 22.187], [7.26, 3.97, 19.486], [6.738, 8.503, 19.675], [4.667, 9.71, 16.203], [2.729, 10.509, 16.06], [8.655, 5.232, 20.13], [8.539, 6.551, 23.726], [-0.209, 2.446, 23.297], [5.043, 10.364, 22.191], [9.393, 1.037, 18.243], [5.041, 6.555, 23.723], [0.12, 6.152, 17.719], [5.604, 10.259, 19.969], [1.258, 5.262, 20.038], [6.794, 0.978, 21.898], [5.041, 3.742, 23.671], [8.542, 3.738, 23.679], [1.54, 10.367, 22.187], [1.538, 8.994, 23.66], [-0.21, 8.954, 21.707], [6.792, 7.7, 23.296], [-0.21, 0.981, 21.901], [8.541, 5.11, 22.204], [6.801, 3.701, 21.718], [5.038, 8.996, 23.666], [5.026, 7.721, 19.074], [3.292, 8.955, 21.707], [8.388, 10.151, 20.103], [2.192, 3.088, 15.483], [2.877, 4.887, 16.069], [8.162, 3.648, 17.65], [4.553, 5.901, 18.265], [0.92, 10.735, 19.859], [6.796, 8.95, 21.709], [3.29, 6.228, 21.91], [0.831, 8.186, 19.408], [3.295, 0.981, 21.903], [5.041, 5.116, 22.201], [1.543, 3.741, 23.671], [2.041, 9.014, 17.08], [8.332, 2.327, 20.101], [2.759, 6.592, 18.282], [-0.21, 7.702, 23.293], [3.349, 10.261, 13.929], [1.626, 4.799, 18.087], [8.54, 1.294, 23.717], [8.64, 7.828, 19.254], [6.793, 6.227, 21.91], [1.538, 5.114, 22.2], [3.293, 3.703, 21.714], [0.557, 4.005, 16.273], [3.842, 10.456, 10.213], [0.839, 7.566, 16.022], [9.62, 7.725, 14.447], [8.143, 4.906, 15.876], [6.993, 9.502, 17.893], [4.585, 5.089, 14.07], [4.076, 5.88, 10.063], [6.142, 1.173, 17.231], [5.817, 2.486, 19.32], [5.565, 10.025, 13.477], [1.801, 8.384, 12.581], [7.704, 7.456, 12.535], [9.168, 9.971, 14.868], [2.936, 8.859, 19.063], [8.91, 3.194, 13.746]]}, "notes_on_the_results": {"known_limit": "Where our DFT code holds a lanthanide's 4f shell in the core, it uses pslibrary's PAW files with an added f projector. That projector was set by agreement with VASP, so a repeat in VASP isn't wholly independent. "}, "run_times": ["melt and quench of 2 cells with the learned potential PET-MAD, 64 runs (160 atoms): 2,062 to 4,887 s each on 4 vCPUs (AMD EPYC, Intel Xeon).", "r²SCAN relaxation in our DFT code, 120 runs (160 atoms): 135 to 909 s each on 16 vCPUs (AMD EPYC, Intel Xeon).", "HSE06 single point in our DFT code, 3 runs (160 atoms): 547 to 818 s each on 16 vCPUs (AMD EPYC)."]}